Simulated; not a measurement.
{"formula": "V2O5", "space_group": "P2_1/m", "property": "surface energy and band edges", "of": {"face": "(1 0 -2)", "termination": "half a plane of O, with O (out of VO) at 0.38 Å, O at 0.46 Å, V at 1.22 Å, V (out of VO) at 1.50 Å, half a plane of O at 1.79 Å and O at 2.04 Å beneath it as cut"}, "method": {"name": "r²SCAN+rVV10 on a slab, with HSE06 for the band edges that are marked so", "program": "dft", "known_error": "In our tests on ten faces, ionisation energies were on average 0.4 eV off in HSE06 and 0.8 in r²SCAN, and up to 1.1 and 1.7 too low (MgO), and seven faces' affinities 0.3 and 0.4 eV off on average, and up to 0.9 and 1.2; the surface energy is untested."}, "notes": ["Layers, chains or molecules can stay where the learned potential left them, with forces under the limit, so the outer atoms' moves are unsure.", "The cut isn't flat, but goes round some atoms.", "The cut breaks 3.9 V–O (2.04 Å) bonds per nm², for the two new faces together.", "The slab is bare and stoichiometric. A learned potential (PET-OMat) chose its cut and starting positions, from which r²SCAN+rVV10 relaxed it, with its middle held. A reconstruction may have been missed.", "The remaining notes are on the crystal's structure and ground state.", "The measured crystal that matches it was made under high pressure, and may be only metastable at normal pressure.", "A real form can lie above another if it is made at high pressure or temperature. DFT can also misrank two forms, as r²SCAN puts rutile above anatase, and hcp Co above bcc.", "The gap in r²SCAN+rVV10 is typically 20 to 30% too narrow, by our tests."], "caution": "The crystal's structure or ground state is in some doubt; see the notes after the results.", "structure": {"cell": {"a": 6.261, "b": 3.537, "c": 7.043, "beta": 90.46}, "sites": [["V", "2e", 0.1953, 0.25, 0.4002], ["V", "2e", 0.742, 0.25, 0.2181], ["O", "2e", 0.0369, 0.25, 0.1983], ["O", "2e", 0.261, 0.25, 0.6958], ["O", "2e", 0.4397, 0.25, 0.3242], ["O", "2e", 0.6765, 0.25, 0.0038], ["O", "2e", 0.8542, 0.25, 0.5325]], "relaxed_in": "r²SCAN+rVV10", "starting_structure": "a measured one from the Crystallography Open Database", "slab": {"atoms": 84, "thickness_A": 18.5, "surface_cell": {"a": 3.54, "b": 14.32, "gamma": 90.0}}}, "values": {"surface_energy_J_per_m2": 0.4, "ionisation_energy_eV": 9.17, "electron_affinity_eV": 7.38, "ionisation_energy_hse06_eV": 9.88, "electron_affinity_hse06_eV": 6.99, "gap_at_face_eV": 1.8, "tensile_surface_stress_averaged_over_directions_N_per_m": 0.5, "outer_atoms_move_out_from_slab_middle_A": {"O": 0.08}}, "measured": ["Measured on V2O5 (Pmmn): electron affinity 6.46 eV."], "ground_state": {"method": "r²SCAN+rVV10", "program": "dft", "energy_above_hull_meV_per_atom": 16, "magnetic_order": "none"}, "notes_on_the_results": {"notes": ["The remaining notes are on the crystal's structure and ground state.", "The crystal lies 16 meV per atom above another structure of this formula, one from our own calculations in space group P4/n."]}, "run_times": {"this_property": ["The learned potential PET-OMat, first guess at the structure, which DFT may not use (14 atoms): 9 s on 4 vCPUs (AMD EPYC).", "The learned potential PET-OMat, screening and relaxations of candidate slabs, 3 runs (at most 128 atoms): from 3.0 min (1 face) to 9.7 min (15 faces) on 16 vCPUs (AMD EPYC), summing to 18 min.", "r²SCAN+rVV10 relaxation in a fixed cell, 6 runs (cell with vacuum): from 11 s (28 atoms, 15 k-points, 6 steps) to 46 s (84 atoms, 10 k-points, 6 steps) on 16 vCPUs (AMD EPYC), summing to 3.3 min.", "r²SCAN+rVV10 single point, 8 runs (cell with vacuum): from 10 s (56 atoms, 4 k-points) to 46 s (56 atoms, 12 k-points) on 16 vCPUs, summing to 3.3 min.", "r²SCAN+rVV10 single point, 4 runs: from 11 s (14 atoms, 96 k-points) to 14 s (28 atoms, 8 k-points, cell with vacuum) on 4 vCPUs, summing to 51 s.", "r²SCAN+rVV10 single point with band energies, 3 runs (cell with vacuum): from 27 s (42 atoms, 24 k-points, bands at 28 k-points) to 64 s (84 atoms, 12 k-points, bands at 23 k-points) on 16 vCPUs (AMD EPYC), summing to 2.5 min.", "r²SCAN+rVV10 single point with band energies, 2 runs (14 atoms, bands at 1 k-point): 6 s (48 k-points) and 8 s (72 k-points) on 4 vCPUs (AMD EPYC).", "HSE06 single point with band energies (14 atoms, 72 k-points, bands at 6 k-points): 20 s on 16 vCPUs (AMD EPYC).", "HSE06 single point, 3 runs (cell with vacuum): from 2.4 min (28 atoms, 8 k-points) to 12 min (56 atoms, 4 k-points) on 16 vCPUs, summing to 23 min.", "Together these used 13 vCPU-hours.", "These runs were for 3 cuts of its faces together."]}}